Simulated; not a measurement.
{"formula": "AgCuO2", "space_group": "P2_1/c", "property": "band gap", "method": {"name": "HSE06, without phonons or spin–orbit coupling, but for the values that name the coupling", "program": "dft", "known_error": "In our one test on a compound with trivalent Cu, Ag or Au, the mixed-valent AgO, HSE06's gap was a few tenths of an eV narrower than the measured one, though it often overstates other metals' gaps between d levels."}, "notes": ["If this gap lies between the filled and the empty d levels of Ag and Cu, HSE06 may overstate it, since in pyrite it sets such levels over 1 eV farther apart than GW does (Zhang and Jiang, 2021, Front. Chem. 9, 747972).", "HSE06's band edges were sought on its k-mesh, at points where the ground state's bands lie at or near their edges, and where its own levels pointed to a narrower gap. So a place that symmetry doesn't fix is usually taken from those bands, and is only rough.", "The change that spin–orbit coupling makes to the gap is from HSE06 made self-consistent with it.", "Coordinates of k are in the reciprocal axes of the conventional cell.", "The remaining notes are on the crystal's structure and ground state.", "A real form can lie above another if it is made at high pressure or temperature. DFT can also misrank two forms, as r²SCAN puts rutile above anatase, and hcp Co above bcc.", "r²SCAN binds monovalent Cu in oxides too weakly against divalent Cu and the metal, by about 0.1 eV for each Cu atom in our test against measurement. So it makes Cu₂O unstable against CuO and Cu, though the real one is stable."], "values": {"band_gap_eV": 0.97, "gap_type": "indirect", "valence_top_at": "zone-boundary point k = (0.5, 0.5, −0.5)", "conduction_bottom_at": "near k = (0.27, 0.13, −0.35)", "least_direct_gap_eV": 1.37, "least_direct_gap_at": "near k = (0.28, 0.08, −0.22)", "band_gap_with_spin_orbit_eV": 0.96, "least_direct_gap_with_spin_orbit_eV": 1.36}, "structure": {"cell": {"a": 5.833, "b": 3.278, "c": 5.1, "beta": 108.34}, "sites": [["Ag", "2a", 0, 0, 0], ["Cu", "2d", 0.5, 0, 0.5], ["O", "4e", 0.3172, 0.1624, 0.7207]], "relaxed_in": "r²SCAN", "starting_structure": "a calculated one from the Alexandria database"}, "ground_state": {"method": "r²SCAN", "program": "dft", "energy_above_hull_meV_per_atom": 25, "band_gap_eV": 0.05, "magnetic_order": "none"}, "notes_on_the_results": {"notes": ["In hindsight, the test on AgO probably shows no error of HSE06's.", "The remaining notes are on the crystal's structure and ground state.", "The crystal lies 25 meV per atom above another structure of this formula, in space group P6_3/mmc."]}, "run_times": {"this_property": ["HSE06 single point with band energies (8 atoms, 160 k-points, bands at 8 k-points): 17 s on 16 vCPUs (AMD EPYC).", "HSE06 single point (8 atoms, 160 k-points): 13 s on 16 vCPUs (AMD EPYC).", "r²SCAN+SOC single point with band energies (8 atoms, 280 k-points, with a search for the band edges over many further k-points): 13 s on 16 vCPUs (AMD EPYC).", "HSE06+SOC single point with band energies (8 atoms, 160 k-points, bands at 4 k-points): 1.7 min on 16 vCPUs (AMD EPYC).", "Together these used 39 vCPU-minutes."]}}